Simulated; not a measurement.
{"material": "amorphous SiTiO₄ on GaN", "family": "amorphous insulators on GaN and silicon carbide", "design": {"channel": "GaN", "host": "Si", "guest": "Ti", "share": 0.5, "nitrogen": 0}, "what": "one periodic stack of amorphous SiTiO₄ and GaN(0001), with two interfaces", "formula": "Ga120Ti19H18N120O85Si19", "method": "Quenched from the melt with the learned potential PET-MAD, and partly relaxed in r²SCAN with the channel's inner planes held. The barriers use this stack's line-up, HSE06 edges for the channel, and dielectric-dependent PBE0 edges for the vibrating glass. The channel is two mirrored halves, whose backs are capped with hydrogen and face each other across a gap.", "check_against_measurements": {"summary": "Barriers for holes were compared with 18 photoemission values from three groups, mostly of simple oxides on GaN. A change of insulator within one group's values was 0.63 eV off, against 1.03 eV for predicting no change, but among the metal oxides alone it was hardly better than predicting no change. Barriers for electrons failed the same check (1.6 eV off, no better than no change), and oxynitrides, the interface's own dipole and the other properties are unchecked.", "properties": {"barrier for holes": {"bar": "missed, with an error in a change of 0.63 eV, where 0.5 was allowed and predicting no change gives 1.03", "least_change_taken_as_resolved": "0.65 eV"}}, "failed": {"barrier for electrons": "an error in a change of 1.63 eV, against a bar of 0.50 and 1.60 for predicting no change"}}, "known_limit": "Against 12 measured cases on GaN and SiC, ten of this method's conduction edges were within about 0.8 eV, as often high as low. MgO's was about 3 eV too low, and that of an oxide of Al and Ti 1.5 eV too high. So a change in the barrier for electrons between insulators was no better than predicting none.", "caveats": ["By our own rule, a cell is partly crystallised if its cations' strongest Bragg peak is over half a perfect crystal's. Glassy ones have 0.15 to 0.4 of it, and some lie between.", "The hybrid's gaps of these glasses can miss those of real films by about 2 eV either way. Silica's is 9.9 eV against a measured 8.9 (Afanas'ev and Stesmans, 2000), and MgO's barriers on GaN are 2.3 eV for holes and 0.1 for electrons, against a measured 1.2 and 2.8 (Supardan and colleagues, 2019)."], "against_photoemission": "This very pair wasn't compared. In the check's SiO₂ on GaN, the barrier for holes is within 0.1 eV of the median of 2 series of measurements (whose values span 1.2 eV). In the check's TiO₂ on GaN, the insulator's conduction edge over the channel's valence edge is 0.53 eV above one group's measured value, and the barrier for holes is 0.34 eV above one group's measured value. This design may miss by another amount.", "quench_ps": 13.8, "partly_crystallised": false, "strongest_bragg_peak_of_the_cations": 0.173, "barriers_ev": {"electrons": 1.162, "holes": 2.264}, "r2scan_gap_at_one_k_point_ev": 2.041, "largest_force_left_ev_angstrom": 0.065, "structure_from_learned_potential": {"lattice_angstrom": [[9.567, 5.524, 0.0], [-9.567, 5.524, 0.0], [0.0, 0.0, 45.866]], "sites_fractional": [["Ga", 0.9968, 0.4918, 0.6122], ["Ga", 0.1641, 0.8289, 0.6095], ["Ga", 0.9969, 0.9933, 0.611], ["Ga", 0.1563, 0.3217, 0.6135], ["Ga", 0.3284, 0.6646, 0.611], ["Ga", 0.3267, 0.163, 0.6111], ["Ga", 0.491, 0.4923, 0.6134], ["Ga", 0.6594, 0.8251, 0.6117], ["Ga", 0.4973, 0.9994, 0.6095], ["Ga", 0.661, 0.3373, 0.6105], ["Ga", 0.831, 0.6645, 0.6122], ["Ga", 0.826, 0.1619, 0.6113], ["N", 0.1609, 0.6597, 0.5972], ["N", 0.3308, 0.9987, 0.597], ["N", 0.1588, 0.1603, 0.5971], ["N", 0.3225, 0.4927, 0.5986], ["N", 0.4968, 0.8312, 0.5972], ["N", 0.4906, 0.3297, 0.5969], ["N", 0.6599, 0.6583, 0.5985], ["N", 0.8287, 0.9928, 0.5989], ["N", 0.6622, 0.1692, 0.5973], ["N", 0.8344, 0.5001, 0.5981], ["N", 0.9983, 0.8304, 0.597], ["N", 0.9941, 0.3242, 0.5976], ["Ga", 0.1658, 0.6651, 0.5549], ["Ga", 0.3331, 0.0005, 0.5547], ["Ga", 0.1657, 0.1664, 0.555], ["Ga", 0.3316, 0.4983, 0.5559], ["Ga", 0.4996, 0.8327, 0.5548], ["Ga", 0.4985, 0.3332, 0.555], ["Ga", 0.6655, 0.6648, 0.5557], ["Ga", 0.833, 0.999, 0.5555], ["Ga", 0.6664, 0.1677, 0.5548], ["Ga", 0.8343, 0.5006, 0.5554], ["Ga", 0.9997, 0.8331, 0.5547], ["Ga", 0.0001, 0.3323, 0.5553], ["N", 0.0, 0.5, 0.5411], ["N", 0.1667, 0.8333, 0.5411], ["N", 0.0, 0.0, 0.5411], ["N", 0.1667, 0.3333, 0.5411], ["N", 0.3333, 0.6667, 0.5411], ["N", 0.3333, 0.1667, 0.5411], ["N", 0.5, 0.5, 0.5411], ["N", 0.6667, 0.8333, 0.5411], ["N", 0.5, 0.0, 0.5411], ["N", 0.6667, 0.3333, 0.5411], ["N", 0.8333, 0.6667, 0.5411], ["N", 0.8333, 0.1667, 0.5411], ["Ga", 0.0, 0.5, 0.4985], ["Ga", 0.1667, 0.8333, 0.4985], ["Ga", 0.0, 0.0, 0.4985], ["Ga", 0.1667, 0.3333, 0.4985], ["Ga", 0.3333, 0.6667, 0.4985], ["Ga", 0.3333, 0.1667, 0.4985], ["Ga", 0.5, 0.5, 0.4985], ["Ga", 0.6667, 0.8333, 0.4985], ["Ga", 0.5, 0.0, 0.4985], ["Ga", 0.6667, 0.3333, 0.4985], ["Ga", 0.8333, 0.6667, 0.4985], ["Ga", 0.8333, 0.1667, 0.4985], ["N", 0.1667, 0.6667, 0.4845], ["N", 0.3333, 1.0, 0.4845], ["N", 0.1667, 0.1667, 0.4845], ["N", 0.3333, 0.5, 0.4845], ["N", 0.5, 0.8333, 0.4845], ["N", 0.5, 0.3333, 0.4845], ["N", 0.6667, 0.6667, 0.4845], ["N", 0.8333, 1.0, 0.4845], ["N", 0.6667, 0.1667, 0.4845], ["N", 0.8333, 0.5, 0.4845], ["N", 0.0, 0.8333, 0.4845], ["N", 1.0, 0.3333, 0.4845], ["Ga", 0.1667, 0.6667, 0.4419], ["Ga", 0.3333, 1.0, 0.4419], ["Ga", 0.1667, 0.1667, 0.4419], ["Ga", 0.3333, 0.5, 0.4419], ["Ga", 0.5, 0.8333, 0.4419], ["Ga", 0.5, 0.3333, 0.4419], ["Ga", 0.6667, 0.6667, 0.4419], ["Ga", 0.8333, 1.0, 0.4419], ["Ga", 0.6667, 0.1667, 0.4419], ["Ga", 0.8333, 0.5, 0.4419], ["Ga", 0.0, 0.8333, 0.4419], ["Ga", 1.0, 0.3333, 0.4419], ["N", 0.0, 0.5, 0.4279], ["N", 0.1667, 0.8333, 0.4279], ["N", 0.0, 0.0, 0.4279], ["N", 0.1667, 0.3333, 0.4279], ["N", 0.3333, 0.6667, 0.4279], ["N", 0.3333, 0.1667, 0.4279], ["N", 0.5, 0.5, 0.4279], ["N", 0.6667, 0.8333, 0.4279], ["N", 0.5, 0.0, 0.4279], ["N", 0.6667, 0.3333, 0.4279], ["N", 0.8333, 0.6667, 0.4279], ["N", 0.8333, 0.1667, 0.4279], ["Ga", 0.0, 0.5, 0.3852], ["Ga", 0.1667, 0.8333, 0.3852], ["Ga", 0.0, 0.0, 0.3852], ["Ga", 0.1667, 0.3333, 0.3852], ["Ga", 0.3333, 0.6667, 0.3852], ["Ga", 0.3333, 0.1667, 0.3852], ["Ga", 0.5, 0.5, 0.3852], ["Ga", 0.6667, 0.8333, 0.3852], ["Ga", 0.5, 0.0, 0.3852], ["Ga", 0.6667, 0.3333, 0.3852], ["Ga", 0.8333, 0.6667, 0.3852], ["Ga", 0.8333, 0.1667, 0.3852], ["N", 0.1667, 0.6667, 0.3713], ["N", 0.3333, 1.0, 0.3713], ["N", 0.1667, 0.1667, 0.3713], ["N", 0.3333, 0.5, 0.3713], ["N", 0.5, 0.8333, 0.3713], ["N", 0.5, 0.3333, 0.3713], ["N", 0.6667, 0.6667, 0.3713], ["N", 0.8333, 1.0, 0.3713], ["N", 0.6667, 0.1667, 0.3713], ["N", 0.8333, 0.5, 0.3713], ["N", 0.0, 0.8333, 0.3713], ["N", 1.0, 0.3333, 0.3713], ["H", 0.3333, 1.0, 0.349], ["H", 0.1667, 0.1667, 0.349], ["H", 0.3333, 0.5, 0.349], ["H", 0.5, 0.8333, 0.349], ["H", 0.6667, 0.6667, 0.349], ["H", 0.6667, 0.1667, 0.349], ["H", 0.8333, 0.5, 0.349], ["H", 0.0, 0.8333, 0.349], ["H", 1.0, 0.3333, 0.349], ["Ga", 0.9997, 0.5083, 0.9987], ["Ga", 0.1657, 0.8366, 0.0002], ["Ga", 0.0027, 0.0005, 0.0007], ["Ga", 0.1638, 0.3318, 0.0013], ["Ga", 0.3357, 0.6695, 0.998], ["Ga", 0.3293, 0.1674, 0.9996], ["Ga", 0.498, 0.5021, 0.0013], ["Ga", 0.6682, 0.8344, 0.9982], ["Ga", 0.4998, 0.0057, 0.9993], ["Ga", 0.6672, 0.3389, 0.0003], ["Ga", 0.8312, 0.6694, 0.005], ["Ga", 0.8354, 0.1753, 0.9988], ["N", 0.1689, 0.669, 0.0133], ["N", 0.3323, 0.0026, 0.0138], ["N", 0.1677, 0.1682, 0.0155], ["N", 0.3299, 0.5011, 0.0137], ["N", 0.5023, 0.8387, 0.0122], ["N", 0.4981, 0.3337, 0.0139], ["N", 0.6634, 0.6701, 0.0163], ["N", 0.8346, 0.005, 0.0121], ["N", 0.6682, 0.1714, 0.0136], ["N", 0.8332, 0.5005, 0.0148], ["N", 1.0, 0.8335, 0.0157], ["N", 0.0007, 0.3422, 0.0137], ["Ga", 0.1671, 0.6665, 0.0559], ["Ga", 0.3333, 0.0005, 0.0562], ["Ga", 0.1674, 0.1669, 0.0571], ["Ga", 0.3327, 0.5004, 0.0562], ["Ga", 0.5005, 0.8339, 0.0555], ["Ga", 0.4996, 0.3331, 0.0564], ["Ga", 0.6656, 0.6674, 0.0576], ["Ga", 0.8333, 0.0005, 0.0555], ["Ga", 0.6672, 0.1672, 0.0561], ["Ga", 0.8337, 0.4991, 0.0571], ["Ga", 0.001, 0.834, 0.0574], ["Ga", 0.0001, 0.3349, 0.0562], ["N", 0.0, 0.5, 0.0706], ["N", 0.1667, 0.8333, 0.0706], ["N", 0.0, 0.0, 0.0706], ["N", 0.1667, 0.3333, 0.0706], ["N", 0.3333, 0.6667, 0.0706], ["N", 0.3333, 0.1667, 0.0706], ["N", 0.5, 0.5, 0.0706], ["N", 0.6667, 0.8333, 0.0706], ["N", 0.5, 0.0, 0.0706], ["N", 0.6667, 0.3333, 0.0706], ["N", 0.8333, 0.6667, 0.0706], ["N", 0.8333, 0.1667, 0.0706], ["Ga", 0.0, 0.5, 0.1132], ["Ga", 0.1667, 0.8333, 0.1132], ["Ga", 0.0, 0.0, 0.1132], ["Ga", 0.1667, 0.3333, 0.1132], ["Ga", 0.3333, 0.6667, 0.1132], ["Ga", 0.3333, 0.1667, 0.1132], ["Ga", 0.5, 0.5, 0.1132], ["Ga", 0.6667, 0.8333, 0.1132], ["Ga", 0.5, 0.0, 0.1132], ["Ga", 0.6667, 0.3333, 0.1132], ["Ga", 0.8333, 0.6667, 0.1132], ["Ga", 0.8333, 0.1667, 0.1132], ["N", 0.1667, 0.6667, 0.1272], ["N", 0.3333, 1.0, 0.1272], ["N", 0.1667, 0.1667, 0.1272], ["N", 0.3333, 0.5, 0.1272], ["N", 0.5, 0.8333, 0.1272], ["N", 0.5, 0.3333, 0.1272], ["N", 0.6667, 0.6667, 0.1272], ["N", 0.8333, 1.0, 0.1272], ["N", 0.6667, 0.1667, 0.1272], ["N", 0.8333, 0.5, 0.1272], ["N", 0.0, 0.8333, 0.1272], ["N", 1.0, 0.3333, 0.1272], ["Ga", 0.1667, 0.6667, 0.1699], ["Ga", 0.3333, 1.0, 0.1699], ["Ga", 0.1667, 0.1667, 0.1699], ["Ga", 0.3333, 0.5, 0.1699], ["Ga", 0.5, 0.8333, 0.1699], ["Ga", 0.5, 0.3333, 0.1699], ["Ga", 0.6667, 0.6667, 0.1699], ["Ga", 0.8333, 1.0, 0.1699], ["Ga", 0.6667, 0.1667, 0.1699], ["Ga", 0.8333, 0.5, 0.1699], ["Ga", 0.0, 0.8333, 0.1699], ["Ga", 1.0, 0.3333, 0.1699], ["N", 0.0, 0.5, 0.1838], ["N", 0.1667, 0.8333, 0.1838], ["N", 0.0, 0.0, 0.1838], ["N", 0.1667, 0.3333, 0.1838], ["N", 0.3333, 0.6667, 0.1838], ["N", 0.3333, 0.1667, 0.1838], ["N", 0.5, 0.5, 0.1838], ["N", 0.6667, 0.8333, 0.1838], ["N", 0.5, 0.0, 0.1838], ["N", 0.6667, 0.3333, 0.1838], ["N", 0.8333, 0.6667, 0.1838], ["N", 0.8333, 0.1667, 0.1838], ["Ga", 0.0, 0.5, 0.2265], ["Ga", 0.1667, 0.8333, 0.2265], ["Ga", 0.0, 0.0, 0.2265], ["Ga", 0.1667, 0.3333, 0.2265], ["Ga", 0.3333, 0.6667, 0.2265], ["Ga", 0.3333, 0.1667, 0.2265], ["Ga", 0.5, 0.5, 0.2265], ["Ga", 0.6667, 0.8333, 0.2265], ["Ga", 0.5, 0.0, 0.2265], ["Ga", 0.6667, 0.3333, 0.2265], ["Ga", 0.8333, 0.6667, 0.2265], ["Ga", 0.8333, 0.1667, 0.2265], ["N", 0.1667, 0.6667, 0.2405], ["N", 0.3333, 1.0, 0.2405], ["N", 0.1667, 0.1667, 0.2405], ["N", 0.3333, 0.5, 0.2405], ["N", 0.5, 0.8333, 0.2405], ["N", 0.5, 0.3333, 0.2405], ["N", 0.6667, 0.6667, 0.2405], ["N", 0.8333, 1.0, 0.2405], ["N", 0.6667, 0.1667, 0.2405], ["N", 0.8333, 0.5, 0.2405], ["N", 0.0, 0.8333, 0.2405], ["N", 1.0, 0.3333, 0.2405], ["H", 0.3333, 1.0, 0.2627], ["H", 0.1667, 0.1667, 0.2627], ["H", 0.3333, 0.5, 0.2627], ["H", 0.5, 0.8333, 0.2627], ["H", 0.6667, 0.6667, 0.2627], ["H", 0.6667, 0.1667, 0.2627], ["H", 0.8333, 0.5, 0.2627], ["H", 0.0, 0.8333, 0.2627], ["H", 1.0, 0.3333, 0.2627], ["Si", 0.6598, 0.6548, 0.9506], ["Si", 0.861, 0.1682, 0.7376], ["O", 0.154, 0.7855, 0.7552], ["O", 0.6547, 0.5909, 0.7456], ["O", 0.0559, 0.9905, 0.9638], ["O", 0.8241, 0.8518, 0.695], ["O", 0.4847, 0.8181, 0.91], ["O", 0.0086, 0.5292, 0.7059], ["O", 0.3418, 0.1794, 0.9581], ["O", 0.4602, 0.0709, 0.742], ["Ti", 0.7963, 0.5242, 0.9349], ["Ti", 0.5026, 0.1919, 0.9426], ["O", 0.0667, 0.3644, 0.8123], ["O", 0.6028, 0.0098, 0.8679], ["O", 0.5366, 0.4079, 0.7942], ["O", 0.5633, 0.9211, 0.8089], ["O", 0.3949, 0.2833, 0.8666], ["O", 0.5038, 0.1788, 0.903], ["O", 0.9017, 0.6108, 0.745], ["Ti", 0.6261, 0.0859, 0.8317], ["O", 0.4415, 0.4912, 0.6522], ["Si", 0.1373, 0.8796, 0.7809], ["O", 0.326, 0.5566, 0.9049], ["O", 0.9423, 0.0817, 0.7382], ["O", 0.1272, 0.5387, 0.7686], ["O", 0.2965, 0.1629, 0.6501], ["Ti", 0.9893, 0.5959, 0.7792], ["O", 0.6534, 0.227, 0.6845], ["O", 0.2487, 0.2908, 0.9117], ["Ti", 0.3694, 0.5689, 0.6743], ["Si", 0.0958, 0.6995, 0.9396], ["O", 0.1905, 0.8282, 0.6488], ["O", 0.0023, 0.4488, 0.6506], ["O", 0.1596, 0.3432, 0.8677], ["O", 0.7381, 0.8929, 0.8873], ["O", 0.7978, 0.6518, 0.9657], ["Si", 0.1634, 0.1504, 0.6669], ["O", 0.1815, 0.8415, 0.8562], ["O", 0.6321, 0.8007, 0.6516], ["Ti", 0.1988, 0.1786, 0.8731], ["O", 0.924, 0.8372, 0.8664], ["O", 0.7012, 0.0648, 0.7486], ["O", 0.6298, 0.9789, 0.6944], ["O", 0.8582, 0.7168, 0.6502], ["Ti", 0.0806, 0.7061, 0.7176], ["O", 0.7819, 0.413, 0.9049], ["O", 0.662, 0.3572, 0.9585], ["Si", 0.1997, 0.4002, 0.9017], ["O", 0.8051, 0.1603, 0.8269], ["O", 0.9739, 0.0951, 0.8594], ["O", 0.1782, 0.1422, 0.7021], ["Ti", 0.5358, 0.004, 0.7652], ["O", 0.8371, 0.4622, 0.7976], ["O", 0.3207, 0.2047, 0.7484], ["O", 0.6566, 0.3068, 0.855], ["O", 0.9795, 0.6979, 0.9162], ["Ti", 0.0125, 0.7486, 0.8754], ["Si", 0.9915, 0.2482, 0.9418], ["Si", 0.8516, 0.9314, 0.8613], ["O", 0.977, 0.1153, 0.924], ["O", 0.9145, 0.3527, 0.866], ["Si", 0.7394, 0.517, 0.7333], ["O", 0.4829, 0.6833, 0.7053], ["O", 0.3442, 0.6712, 0.9585], ["O", 0.4303, 0.081, 0.8471], ["Si", 0.3446, 0.6884, 0.924], ["O", 0.7424, 0.5008, 0.6986], ["O", 0.8959, 0.5762, 0.86], ["Ti", 0.6536, 0.3415, 0.7872], ["O", 0.1521, 0.2949, 0.7653], ["O", 0.6895, 0.5955, 0.9198], ["O", 0.0242, 0.9907, 0.6552], ["O", 0.5141, 0.5279, 0.9623], ["O", 0.6471, 0.3992, 0.6466], ["O", 0.2167, 0.471, 0.698], ["Ti", 0.653, 0.8294, 0.6888], ["Si", 0.5806, 0.8643, 0.8814], ["O", 0.9168, 0.2911, 0.7624], ["Ti", 0.0282, 0.3989, 0.6858], ["Si", 0.6003, 0.8049, 0.823], ["Ti", 0.3806, 0.1546, 0.7175], ["O", 0.0306, 0.8084, 0.6962], ["O", 0.6777, 0.8045, 0.9587], ["Si", 0.6514, 0.094, 0.6699], ["O", 0.8949, 0.2428, 0.7056], ["O", 0.1894, 0.0743, 0.84], ["Si", 0.6311, 0.3612, 0.6803], ["O", 0.1599, 0.041, 0.8998], ["O", 0.1761, 0.8282, 0.9608], ["O", 0.0191, 0.7464, 0.8003], ["O", 0.2748, 0.9509, 0.8021], ["O", 0.2061, 0.6998, 0.9162], ["O", 0.5166, 0.7531, 0.8539], ["O", 0.8579, 0.2254, 0.9599], ["Ti", 0.139, 0.1135, 0.9355], ["O", 0.5853, 0.1567, 0.7956], ["O", 0.2604, 0.739, 0.7067], ["Ti", 0.9826, 0.2654, 0.8448], ["Si", 0.9328, 0.8355, 0.6739], ["Ti", 0.5236, 0.5453, 0.7743], ["Si", 0.8126, 0.4148, 0.8707], ["Ti", 0.3259, 0.8665, 0.673], ["O", 0.5013, 0.0016, 0.6508], ["Ti", 0.3394, 0.6555, 0.7359], ["O", 0.9852, 0.5559, 0.9581], ["O", 0.4364, 0.808, 0.755], ["O", 0.7827, 0.1311, 0.6497], ["Ti", 0.1278, 0.139, 0.746], ["O", 0.3355, 0.6849, 0.6518], ["O", 0.7664, 0.8838, 0.8305], ["Si", 0.4946, 0.2192, 0.8697], ["O", 0.4857, 0.3147, 0.6973], ["O", 0.3247, 0.9994, 0.6936], ["O", 0.1233, 0.2655, 0.6538], ["O", 0.0622, 0.3815, 0.9192], ["Si", 0.2645, 0.9834, 0.8367], ["O", 0.6741, 0.3632, 0.7483], ["O", 0.0895, 0.9836, 0.7683], ["O", 0.5647, 0.682, 0.8003], ["Si", 0.0712, 0.372, 0.7771], ["O", 0.3752, 0.5339, 0.7555], ["O", 0.1238, 0.2743, 0.9632], ["O", 0.511, 0.0569, 0.9605]]}, "structure_after_r2scan": {"lattice_angstrom": [[9.567, 5.524, 0.0], [-9.567, 5.524, 0.0], [0.0, 0.0, 45.866]], "sites_fractional": [["Ga", 0.9995, 0.4939, 0.6122], ["Ga", 0.1673, 0.8317, 0.6101], ["Ga", 0.9989, 0.9949, 0.6111], ["Ga", 0.1568, 0.3237, 0.613], ["Ga", 0.3306, 0.667, 0.6115], ["Ga", 0.3284, 0.1656, 0.6115], ["Ga", 0.4928, 0.4955, 0.6131], ["Ga", 0.6617, 0.8273, 0.6118], ["Ga", 0.5, 0.0016, 0.6099], ["Ga", 0.664, 0.338, 0.61], ["Ga", 0.8335, 0.6662, 0.6123], ["Ga", 0.8278, 0.165, 0.6115], ["N", 0.1636, 0.6629, 0.5975], ["N", 0.3336, 0.0015, 0.5974], ["N", 0.1605, 0.1621, 0.597], ["N", 0.324, 0.4952, 0.5987], ["N", 0.499, 0.8333, 0.5974], ["N", 0.4933, 0.3322, 0.5973], ["N", 0.6629, 0.6611, 0.5985], ["N", 0.8307, 0.996, 0.5992], ["N", 0.6638, 0.1696, 0.5971], ["N", 0.8369, 0.5021, 0.598], ["N", 0.001, 0.8324, 0.5971], ["N", 0.995, 0.3261, 0.5973], ["Ga", 0.1661, 0.6656, 0.5551], ["Ga", 0.3335, 0.0009, 0.5549], ["Ga", 0.1659, 0.1666, 0.555], ["Ga", 0.3316, 0.4988, 0.5559], ["Ga", 0.4998, 0.8331, 0.5549], ["Ga", 0.4986, 0.3334, 0.5551], ["Ga", 0.6659, 0.6653, 0.5557], ["Ga", 0.8333, 0.9996, 0.5556], ["Ga", 0.6665, 0.1675, 0.5547], ["Ga", 0.8348, 0.501, 0.5554], ["Ga", 0.0002, 0.8333, 0.5549], ["Ga", 0.0, 0.3326, 0.5552], ["N", 0.0, 0.5, 0.5411], ["N", 0.1667, 0.8333, 0.5411], ["N", 0.0, 0.0, 0.5411], ["N", 0.1667, 0.3333, 0.5411], ["N", 0.3333, 0.6667, 0.5411], ["N", 0.3333, 0.1667, 0.5411], ["N", 0.5, 0.5, 0.5411], ["N", 0.6667, 0.8333, 0.5411], ["N", 0.5, 0.0, 0.5411], ["N", 0.6667, 0.3333, 0.5411], ["N", 0.8333, 0.6667, 0.5411], ["N", 0.8333, 0.1667, 0.5411], ["Ga", 0.0, 0.5, 0.4985], ["Ga", 0.1667, 0.8333, 0.4985], ["Ga", 0.0, 0.0, 0.4985], ["Ga", 0.1667, 0.3333, 0.4985], ["Ga", 0.3333, 0.6667, 0.4985], ["Ga", 0.3333, 0.1667, 0.4985], ["Ga", 0.5, 0.5, 0.4985], ["Ga", 0.6667, 0.8333, 0.4985], ["Ga", 0.5, 0.0, 0.4985], ["Ga", 0.6667, 0.3333, 0.4985], ["Ga", 0.8333, 0.6667, 0.4985], ["Ga", 0.8333, 0.1667, 0.4985], ["N", 0.1667, 0.6667, 0.4845], ["N", 0.3333, 1.0, 0.4845], ["N", 0.1667, 0.1667, 0.4845], ["N", 0.3333, 0.5, 0.4845], ["N", 0.5, 0.8333, 0.4845], ["N", 0.5, 0.3333, 0.4845], ["N", 0.6667, 0.6667, 0.4845], ["N", 0.8333, 1.0, 0.4845], ["N", 0.6667, 0.1667, 0.4845], ["N", 0.8333, 0.5, 0.4845], ["N", 0.0, 0.8333, 0.4845], ["N", 1.0, 0.3333, 0.4845], ["Ga", 0.1667, 0.6667, 0.4419], ["Ga", 0.3333, 1.0, 0.4419], ["Ga", 0.1667, 0.1667, 0.4419], ["Ga", 0.3333, 0.5, 0.4419], ["Ga", 0.5, 0.8333, 0.4419], ["Ga", 0.5, 0.3333, 0.4419], ["Ga", 0.6667, 0.6667, 0.4419], ["Ga", 0.8333, 1.0, 0.4419], ["Ga", 0.6667, 0.1667, 0.4419], ["Ga", 0.8333, 0.5, 0.4419], ["Ga", 0.0, 0.8333, 0.4419], ["Ga", 1.0, 0.3333, 0.4419], ["N", 0.0, 0.5, 0.4279], ["N", 0.1667, 0.8333, 0.4279], ["N", 0.0, 0.0, 0.4279], ["N", 0.1667, 0.3333, 0.4279], ["N", 0.3333, 0.6667, 0.4279], ["N", 0.3333, 0.1667, 0.4279], ["N", 0.5, 0.5, 0.4279], ["N", 0.6667, 0.8333, 0.4279], ["N", 0.5, 0.0, 0.4279], ["N", 0.6667, 0.3333, 0.4279], ["N", 0.8333, 0.6667, 0.4279], ["N", 0.8333, 0.1667, 0.4279], ["Ga", 0.0, 0.5, 0.3852], ["Ga", 0.1667, 0.8333, 0.3852], ["Ga", 0.0, 0.0, 0.3852], ["Ga", 0.1667, 0.3333, 0.3852], ["Ga", 0.3333, 0.6667, 0.3852], ["Ga", 0.3333, 0.1667, 0.3852], ["Ga", 0.5, 0.5, 0.3852], ["Ga", 0.6667, 0.8333, 0.3852], ["Ga", 0.5, 0.0, 0.3852], ["Ga", 0.6667, 0.3333, 0.3852], ["Ga", 0.8333, 0.6667, 0.3852], ["Ga", 0.8333, 0.1667, 0.3852], ["N", 0.1667, 0.6667, 0.3713], ["N", 0.3333, 1.0, 0.3713], ["N", 0.1667, 0.1667, 0.3713], ["N", 0.3333, 0.5, 0.3713], ["N", 0.5, 0.8333, 0.3713], ["N", 0.5, 0.3333, 0.3713], ["N", 0.6667, 0.6667, 0.3713], ["N", 0.8333, 1.0, 0.3713], ["N", 0.6667, 0.1667, 0.3713], ["N", 0.8333, 0.5, 0.3713], ["N", 0.0, 0.8333, 0.3713], ["N", 1.0, 0.3333, 0.3713], ["H", 0.3333, 1.0, 0.349], ["H", 0.1667, 0.1667, 0.349], ["H", 0.3333, 0.5, 0.349], ["H", 0.5, 0.8333, 0.349], ["H", 0.6667, 0.6667, 0.349], ["H", 0.6667, 0.1667, 0.349], ["H", 0.8333, 0.5, 0.349], ["H", 0.0, 0.8333, 0.349], ["H", 1.0, 0.3333, 0.349], ["Ga", 0.0034, 0.5083, 0.999], ["Ga", 0.1686, 0.8366, 0.0001], ["Ga", 0.0064, 0.0007, 0.0006], ["Ga", 0.1669, 0.3318, 0.0015], ["Ga", 0.3388, 0.67, 0.9985], ["Ga", 0.3333, 0.1677, 0.9999], ["Ga", 0.501, 0.5021, 0.0013], ["Ga", 0.6714, 0.8335, 0.9977], ["Ga", 0.503, 0.0051, 0.9997], ["Ga", 0.6703, 0.3386, 0.0005], ["Ga", 0.8344, 0.6689, 0.005], ["Ga", 0.839, 0.1754, 0.9983], ["N", 0.1719, 0.6694, 0.0134], ["N", 0.3353, 0.0024, 0.0138], ["N", 0.1709, 0.1683, 0.0154], ["N", 0.3332, 0.5014, 0.0136], ["N", 0.5061, 0.8385, 0.0122], ["N", 0.5016, 0.3341, 0.0139], ["N", 0.6668, 0.67, 0.0161], ["N", 0.8375, 0.0048, 0.0117], ["N", 0.6718, 0.1716, 0.0135], ["N", 0.8364, 0.5004, 0.0148], ["N", 0.003, 0.8336, 0.0155], ["N", 0.0036, 0.3418, 0.0137], ["Ga", 0.1674, 0.6666, 0.056], ["Ga", 0.3335, 0.0004, 0.0563], ["Ga", 0.1677, 0.1668, 0.0571], ["Ga", 0.333, 0.5004, 0.0563], ["Ga", 0.5011, 0.834, 0.0556], ["Ga", 0.4999, 0.3332, 0.0565], ["Ga", 0.666, 0.6675, 0.0575], ["Ga", 0.8335, 0.0004, 0.0554], ["Ga", 0.6677, 0.1673, 0.0561], ["Ga", 0.8339, 0.4991, 0.0571], ["Ga", 0.0013, 0.8341, 0.0574], ["Ga", 0.0003, 0.3348, 0.0562], ["N", 0.0, 0.5, 0.0706], ["N", 0.1667, 0.8333, 0.0706], ["N", 0.0, 0.0, 0.0706], ["N", 0.1667, 0.3333, 0.0706], ["N", 0.3333, 0.6667, 0.0706], ["N", 0.3333, 0.1667, 0.0706], ["N", 0.5, 0.5, 0.0706], ["N", 0.6667, 0.8333, 0.0706], ["N", 0.5, 0.0, 0.0706], ["N", 0.6667, 0.3333, 0.0706], ["N", 0.8333, 0.6667, 0.0706], ["N", 0.8333, 0.1667, 0.0706], ["Ga", 0.0, 0.5, 0.1132], ["Ga", 0.1667, 0.8333, 0.1132], ["Ga", 0.0, 0.0, 0.1132], ["Ga", 0.1667, 0.3333, 0.1132], ["Ga", 0.3333, 0.6667, 0.1132], ["Ga", 0.3333, 0.1667, 0.1132], ["Ga", 0.5, 0.5, 0.1132], ["Ga", 0.6667, 0.8333, 0.1132], ["Ga", 0.5, 0.0, 0.1132], ["Ga", 0.6667, 0.3333, 0.1132], ["Ga", 0.8333, 0.6667, 0.1132], ["Ga", 0.8333, 0.1667, 0.1132], ["N", 0.1667, 0.6667, 0.1272], ["N", 0.3333, 1.0, 0.1272], ["N", 0.1667, 0.1667, 0.1272], ["N", 0.3333, 0.5, 0.1272], ["N", 0.5, 0.8333, 0.1272], ["N", 0.5, 0.3333, 0.1272], ["N", 0.6667, 0.6667, 0.1272], ["N", 0.8333, 1.0, 0.1272], ["N", 0.6667, 0.1667, 0.1272], ["N", 0.8333, 0.5, 0.1272], ["N", 0.0, 0.8333, 0.1272], ["N", 1.0, 0.3333, 0.1272], ["Ga", 0.1667, 0.6667, 0.1699], ["Ga", 0.3333, 1.0, 0.1699], ["Ga", 0.1667, 0.1667, 0.1699], ["Ga", 0.3333, 0.5, 0.1699], ["Ga", 0.5, 0.8333, 0.1699], ["Ga", 0.5, 0.3333, 0.1699], ["Ga", 0.6667, 0.6667, 0.1699], ["Ga", 0.8333, 1.0, 0.1699], ["Ga", 0.6667, 0.1667, 0.1699], ["Ga", 0.8333, 0.5, 0.1699], ["Ga", 0.0, 0.8333, 0.1699], ["Ga", 1.0, 0.3333, 0.1699], ["N", 0.0, 0.5, 0.1838], ["N", 0.1667, 0.8333, 0.1838], ["N", 0.0, 0.0, 0.1838], ["N", 0.1667, 0.3333, 0.1838], ["N", 0.3333, 0.6667, 0.1838], ["N", 0.3333, 0.1667, 0.1838], ["N", 0.5, 0.5, 0.1838], ["N", 0.6667, 0.8333, 0.1838], ["N", 0.5, 0.0, 0.1838], ["N", 0.6667, 0.3333, 0.1838], ["N", 0.8333, 0.6667, 0.1838], ["N", 0.8333, 0.1667, 0.1838], ["Ga", 0.0, 0.5, 0.2265], ["Ga", 0.1667, 0.8333, 0.2265], ["Ga", 0.0, 0.0, 0.2265], ["Ga", 0.1667, 0.3333, 0.2265], ["Ga", 0.3333, 0.6667, 0.2265], ["Ga", 0.3333, 0.1667, 0.2265], ["Ga", 0.5, 0.5, 0.2265], ["Ga", 0.6667, 0.8333, 0.2265], ["Ga", 0.5, 0.0, 0.2265], ["Ga", 0.6667, 0.3333, 0.2265], ["Ga", 0.8333, 0.6667, 0.2265], ["Ga", 0.8333, 0.1667, 0.2265], ["N", 0.1667, 0.6667, 0.2405], ["N", 0.3333, 1.0, 0.2405], ["N", 0.1667, 0.1667, 0.2405], ["N", 0.3333, 0.5, 0.2405], ["N", 0.5, 0.8333, 0.2405], ["N", 0.5, 0.3333, 0.2405], ["N", 0.6667, 0.6667, 0.2405], ["N", 0.8333, 1.0, 0.2405], ["N", 0.6667, 0.1667, 0.2405], ["N", 0.8333, 0.5, 0.2405], ["N", 0.0, 0.8333, 0.2405], ["N", 1.0, 0.3333, 0.2405], ["H", 0.3333, 1.0, 0.2627], ["H", 0.1667, 0.1667, 0.2627], ["H", 0.3333, 0.5, 0.2627], ["H", 0.5, 0.8333, 0.2627], ["H", 0.6667, 0.6667, 0.2627], ["H", 0.6667, 0.1667, 0.2627], ["H", 0.8333, 0.5, 0.2627], ["H", 0.0, 0.8333, 0.2627], ["H", 1.0, 0.3333, 0.2627], ["Si", 0.6667, 0.65, 0.9503], ["Si", 0.8789, 0.1673, 0.7385], ["O", 0.1678, 0.7763, 0.7549], ["O", 0.6786, 0.6014, 0.7463], ["O", 0.0618, 0.9918, 0.9638], ["O", 0.8323, 0.8503, 0.6957], ["O", 0.497, 0.823, 0.9109], ["O", 0.0224, 0.5252, 0.7057], ["O", 0.3487, 0.1783, 0.9584], ["O", 0.4837, 0.064, 0.7452], ["Ti", 0.8034, 0.5183, 0.935], ["Ti", 0.5085, 0.1885, 0.9429], ["O", 0.0929, 0.3635, 0.8111], ["O", 0.6236, 0.0177, 0.8692], ["O", 0.5534, 0.4133, 0.7941], ["O", 0.5824, 0.9276, 0.8109], ["O", 0.4127, 0.2833, 0.867], ["O", 0.5148, 0.1722, 0.9034], ["O", 0.9157, 0.6035, 0.7449], ["Ti", 0.6478, 0.0966, 0.8334], ["O", 0.4524, 0.5005, 0.652], ["Si", 0.1523, 0.8747, 0.7799], ["O", 0.3407, 0.5605, 0.9057], ["O", 0.9537, 0.0756, 0.7408], ["O", 0.1539, 0.5382, 0.7669], ["O", 0.2962, 0.1666, 0.6504], ["Ti", 0.006, 0.5905, 0.7786], ["O", 0.6457, 0.2227, 0.689], ["O", 0.2625, 0.2937, 0.9122], ["Ti", 0.3802, 0.577, 0.6747], ["Si", 0.1029, 0.6967, 0.9394], ["O", 0.2034, 0.8373, 0.6493], ["O", 0.0217, 0.4594, 0.6503], ["O", 0.1799, 0.3489, 0.8677], ["O", 0.7549, 0.8992, 0.8889], ["O", 0.8051, 0.6477, 0.9655], ["Si", 0.1609, 0.1523, 0.6666], ["O", 0.1887, 0.8354, 0.8562], ["O", 0.6446, 0.8118, 0.6519], ["Ti", 0.2163, 0.1819, 0.8733], ["O", 0.9406, 0.8436, 0.8682], ["O", 0.721, 0.0627, 0.7506], ["O", 0.6451, 0.9871, 0.6949], ["O", 0.8643, 0.7153, 0.6505], ["Ti", 0.0911, 0.7017, 0.7165], ["O", 0.7946, 0.4081, 0.9049], ["O", 0.6685, 0.353, 0.9585], ["Si", 0.2151, 0.4038, 0.9019], ["O", 0.8259, 0.1667, 0.8275], ["O", 0.9912, 0.1015, 0.8603], ["O", 0.1582, 0.1448, 0.7012], ["Ti", 0.559, 0.9992, 0.7685], ["O", 0.8487, 0.4577, 0.796], ["O", 0.3366, 0.1924, 0.7446], ["O", 0.67, 0.2967, 0.8555], ["O", 0.9869, 0.6927, 0.9157], ["Ti", 0.0191, 0.7435, 0.8751], ["Si", 0.0018, 0.249, 0.9413], ["Si", 0.8686, 0.9381, 0.8629], ["O", 0.9898, 0.1173, 0.9234], ["O", 0.9398, 0.3681, 0.8643], ["Si", 0.7532, 0.5189, 0.7332], ["O", 0.4938, 0.6895, 0.7055], ["O", 0.3542, 0.674, 0.959], ["O", 0.4395, 0.0738, 0.848], ["Si", 0.3565, 0.6919, 0.9246], ["O", 0.7569, 0.5056, 0.6985], ["O", 0.8945, 0.5741, 0.8593], ["Ti", 0.6643, 0.3407, 0.7865], ["O", 0.1767, 0.2954, 0.7625], ["O", 0.6965, 0.5889, 0.9197], ["O", 0.0256, 0.9894, 0.6547], ["O", 0.5215, 0.5232, 0.9621], ["O", 0.6617, 0.3929, 0.6471], ["O", 0.2253, 0.4691, 0.6968], ["Ti", 0.6635, 0.8344, 0.6893], ["Si", 0.5974, 0.8707, 0.883], ["O", 0.939, 0.2939, 0.7626], ["Ti", 0.039, 0.3931, 0.6845], ["Si", 0.6181, 0.8103, 0.8247], ["Ti", 0.4347, 0.1645, 0.719], ["O", 0.0405, 0.808, 0.6958], ["O", 0.6844, 0.7998, 0.9583], ["Si", 0.659, 0.1021, 0.6712], ["O", 0.9075, 0.239, 0.7064], ["O", 0.2031, 0.0733, 0.8406], ["Si", 0.6391, 0.3668, 0.6809], ["O", 0.1784, 0.0462, 0.9003], ["O", 0.1788, 0.8256, 0.9607], ["O", 0.0316, 0.74, 0.7992], ["O", 0.2849, 0.9452, 0.8025], ["O", 0.2163, 0.6998, 0.9164], ["O", 0.5339, 0.7592, 0.8555], ["O", 0.8669, 0.2239, 0.9592], ["Ti", 0.1507, 0.1152, 0.9358], ["O", 0.6017, 0.1597, 0.797], ["O", 0.2744, 0.7423, 0.7066], ["Ti", 0.0046, 0.2724, 0.8443], ["Si", 0.9398, 0.8351, 0.674], ["Ti", 0.5468, 0.5557, 0.7748], ["Si", 0.8257, 0.4141, 0.8707], ["Ti", 0.3366, 0.8732, 0.6738], ["O", 0.5114, 0.0082, 0.6515], ["Ti", 0.3462, 0.6545, 0.7386], ["O", 0.9918, 0.5524, 0.9578], ["O", 0.4496, 0.8041, 0.758], ["O", 0.792, 0.1596, 0.6505], ["Ti", 0.1417, 0.1332, 0.743], ["O", 0.3468, 0.6939, 0.652], ["O", 0.7839, 0.8887, 0.8321], ["Si", 0.5061, 0.2121, 0.8703], ["O", 0.4951, 0.3277, 0.697], ["O", 0.3423, 0.0104, 0.6952], ["O", 0.1191, 0.2658, 0.653], ["O", 0.0749, 0.3828, 0.9187], ["Si", 0.2741, 0.9786, 0.837], ["O", 0.6757, 0.3601, 0.7469], ["O", 0.1069, 0.9776, 0.7663], ["O", 0.5816, 0.6885, 0.8016], ["Si", 0.0968, 0.3704, 0.7758], ["O", 0.3989, 0.5385, 0.7549], ["O", 0.1328, 0.2766, 0.9631], ["O", 0.5155, 0.053, 0.9606]]}, "definitions": "The barrier for holes is the channel's valence edge less the insulator's, and that for electrons is the insulator's conduction edge less the channel's. By our own rule, the glass's valence edge passes over one filled level for every 20 anions, which in oxides usually puts it 0.2 to 0.7 eV under the highest, and with nitrogen can put it further. Its conduction edge passes over up to as many empty levels that are spread over fewer than ten atoms.", "run_times": ["r²SCAN and HSE06 on the channel's crystal (4 atoms): 11 s on 16 vCPUs (Intel Xeon).", "melt, quench and vibrations of the glass with PET-MAD, 6 runs (108 atoms): 1,523 to 1,794 s each on 4 vCPUs (AMD EPYC).", "r²SCAN relaxation of the glass in the DFT code, 6 runs (108 atoms): 120 to 545 s each on 16 vCPUs (AMD EPYC, Intel Xeon).", "levels of the glass in the DFT code, once with HSE06 and twice with dielectric-dependent PBE0, 6 runs (108 atoms): 301 to 599 s each on 16 vCPUs (AMD EPYC, Intel Xeon).", "melt and quench of the insulator on the channel with PET-MAD, 10 runs (291 atoms): 601 to 1,738 s each on 16 vCPUs (AMD EPYC, Intel Xeon).", "r²SCAN relaxation of the stack in the DFT code, 10 runs (381 atoms): 398 to 721 s each on 16 vCPUs (AMD EPYC, Intel Xeon)."]}